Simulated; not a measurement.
{"formula": "RbK3Au2Bi2", "space_group": "Pm", "property": "relaxed structure and formation energy", "method": {"name": "r²SCAN+rVV10", "program": "dft"}, "notes": ["A learned potential took the relaxation's first steps, and DFT finished it. No distortion of lower symmetry was looked for, except any that an order of spins or orbitals brings, so the crystal may be unstable against one.", "The values with spin–orbit coupling rest on a further run, with no atom moved. All the others leave it out. In our tests on four compounds of Pb, formation energies lay 0.12 eV per atom below measured enthalpies on average without the coupling, and 0.03 below with it.", "The hull is built from a list of measured and predicted phases of these elements, in the same method. Most of those were relaxed by a learned potential and then loosely by DFT, which in a few left the potential's cell as it was.", "In our tests the cohesive energies of 22 transition metals missed by 0.4 eV per atom on average, and a compound carries its elements' errors in proportion.", "Without spin–orbit coupling, which lowers free atoms of Tl, Pb, Bi and Po, the cohesive energy is too high.", "A label such as K1 counts that element's sites, in the structure's order.", "The formation energy is relative to bcc Rb, bcc K, fcc Au and rhombohedral Bi.", "Our list of phases has no other structure of this formula, so none was compared.", "Without spin–orbit coupling, the gap in r²SCAN+rVV10 of a compound of Pb, Bi or Po can be far wider than the real one, as it is in PbTe and Bi₂Te₃.", "With spin–orbit coupling a gap in r²SCAN+rVV10 is usually too narrow, so it needn't be nearer the real one than the gap without."], "values": {"formation_energy_eV_per_atom": -0.486, "energy_above_hull_meV_per_atom": 3, "cohesive_energy_eV_per_atom": 2.53, "band_gap_eV": 1.16, "gap_is_direct": false, "least_direct_gap_eV": 1.23, "density_g_per_cm3": 5.98, "volume_Å3_per_atom": 35.24, "magnetic_order": "none", "formation_energy_with_spin_orbit_eV_per_atom": -0.464, "band_gap_with_spin_orbit_eV": 0.99, "least_direct_gap_with_spin_orbit_eV": 1.18, "dimensions_of_bonding": 3, "is_polar": true, "nearest_neighbours_Å": {"Au–Bi": 2.74, "K–Au": 3.5, "Rb–Au": 3.6}, "neighbours": {"Rb": "4 Au (2 at 3.60 and 2 at 3.95 Å), 7 K at 3.62 to 4.49 Å and 4 Bi (1 at 3.67, 1 at 3.75 and 2 at 3.91 Å)", "K1": "2 Au at 3.52 Å, 4 Bi (1 at 3.59, 1 at 3.62 and 2 at 3.71 Å), 3 Rb (1 at 3.62, 1 at 4.14 and 1 at 4.49 Å) and 4 K (2 at 3.98 and 2 at 4.39 Å) [2 more Au at 4.41 Å]", "K2": "2 Au at 3.51 Å, 4 Bi (2 at 3.60 and 2 at 3.72 Å), 5 K at 3.65 to 4.48 Å and 2 Rb at 4.39 Å [2 more Au at 4.31 Å]", "K3": "4 Au (2 at 3.50 and 2 at 4.00 Å), 5 K (1 at 3.65 and 4 at 4.12 to 4.48 Å), 4 Bi (1 at 3.66, 1 at 3.73 and 2 at 3.93 Å) and 2 Rb at 3.87 Å", "Au": "2 Bi at 2.74 and 2.75 Å (177° apart), 2 Au at 3.26 and 3.41 Å, 4 K (3 at 3.50 to 3.52 and 1 at 4.00 Å) and 2 Rb at 3.60 and 3.95 Å", "Bi1 and Bi2": "2 Au at 2.74 to 2.75 Å (73 to 77° apart), 6 K at 3.59 to 3.93 Å and 2 Rb at 3.67 to 3.91 Å"}, "lowest_mixture_of_other_formulas": [{"formula": "K2AuBi", "space_group": "Cmcm", "share_of_atoms": 0.5, "formation_energy_eV_per_atom": -0.488, "structure_is_from": "the Materials Project"}, {"formula": "RbKAuBi", "space_group": "P2_1/m", "share_of_atoms": 0.5, "formation_energy_eV_per_atom": -0.489, "structure_is_from": "OQMD"}], "energy_above_that_mixture_meV_per_atom": 3}, "structure": {"cell": {"a": 6.467, "b": 6.666, "c": 6.852, "beta": 107.37}, "sites": [["Rb", "1a", 0, 0, 0], ["K", "1a", 0.3486, 0, 0.6732], ["K", "1b", 0.6631, 0.5, 0.6196], ["K", "1b", 1.0147, 0.5, 0.2912], ["Au", "2c", 0.5136, 0.2555, 0.1447], ["Bi", "1a", 0.7695, 0, 0.4291], ["Bi", "1b", 0.2392, 0.5, 0.8603]], "relaxed_in": "r²SCAN+rVV10", "before_relaxation": {"source": "a calculated one from the Open Quantum Materials Database", "space_group": "Pm", "cell": {"a": 6.746, "b": 6.872, "c": 6.828, "beta": 107.41}, "sites": [["Rb", "1a", 0, 0, 0], ["K", "1a", 0.3447, 0, 0.6583], ["K", "1b", 0.6498, 0.5, 0.647], ["K", "1b", 0.9936, 0.5, 0.3062], ["Au", "2c", 0.5009, 0.2515, 0.1522], ["Bi", "1a", 0.7664, 0, 0.4297], ["Bi", "1b", 0.2265, 0.5, 0.8783]]}}, "notes_on_the_results": {"notes": ["No moments survive from a start with parallel spins.", "The band gap is indirect, from the zone-boundary point k = (0.5, 0, −0.5) to Γ. The least direct gap lies at Γ. Here k is in the reciprocal axes of the conventional cell."], "on_the_method": {"known_error": "On compounds with a large volume per atom in our tests, it missed measured formation enthalpies by 0.06 eV per atom and volumes by 1.7% on average. Its competing phases and elements may have used any of our builds. Put on one zero, their energies agreed within 0.13 meV per atom in nine of ten, but about one magnetic run in fifty ended in another state."}}, "run_times": {"relaxation_and_ground_state": ["The learned potential PET-MAD, first guess at the structure, which DFT may not use (8 atoms): 14 s on 4 vCPUs (AMD EPYC).", "r²SCAN+rVV10 single point, 2 runs (8 atoms): 16 s (3×3×3 k-mesh) and 25 s (36 k-points, spin-polarised) on 4 vCPUs (Intel Xeon).", "r²SCAN+rVV10 relaxation (8 atoms, 36 k-points, 7 steps): 57 s on 4 vCPUs (Intel Xeon).", "r²SCAN+rVV10 relaxation (8 atoms, 150 k-points, 2 steps): 12 s on 16 vCPUs (AMD EPYC).", "r²SCAN+rVV10 single point with band energies (8 atoms, 36 k-points, bands at 86 k-points): 10 s on 16 vCPUs (AMD EPYC).", "r²SCAN+rVV10 single point with band energies (8 atoms, 36 k-points, bands at 30 k-points): 51 s on 4 vCPUs (Intel Xeon).", "r²SCAN+rVV10+SOC single point with band energies, 2 runs (8 atoms, 3×3×3 k-mesh): 11 s (bands at 11 k-points) and 11 s (with a search for the band edges over many further k-points) on 16 vCPUs (AMD EPYC).", "Together these used 23 vCPU-minutes."]}}